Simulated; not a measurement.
{"material": "amorphous Ta₆₉Ga₂₆Bi₅ oxide", "family": "optical oxide films and glasses", "design": {"base": "Ta", "second": "Ga", "second_percent": 26, "third": "Bi", "third_percent": 5, "fourth": null, "fourth_percent": 0}, "nominal_atomic_percent": {"Bi": 1.57, "Ga": 8.15, "O": 68.65, "Ta": 21.63}, "method": "The learned potential PET-MAD-S 1.6 cooled 6 melts of about 102 atoms (starting temperature 3800 to 4500 K) at 84 to 99 K/ps, with its pressure corrected to DFT's, to 45% of their starting temperature, and then to 300 K in a few ps. r²SCAN+rVV10 then relaxed each glass's atoms and volume at 0 K. Springs kept the hot anions from pairing. So fast a quench leaves more disorder than a real glass has, and the composition may really crystallise or unmix. VASP then calculated the cells in r²SCAN+rVV10 at one k-point, without spin. A cell counts as relaxed if no force is over 0.15 eV/Å. A learned potential proposes how the ions follow a strain or a field, and directions in which it slides are pinned. That can leave one cell's modulus a fifth too high. The moduli are Voigt's averages, an upper bound. Neighbours are counted within 1.32 times the cation's usual distance to its three nearest anions, and their means are over the cations. The mean bond length averages each kind of bond's median. The formation energy is from the elements' crystals and molecules, whose runs had their own cutoff and k-meshes, with no correction. The electrons' responses are plain r²SCAN's. The spectrum is of independent electrons on a finer mesh, with the empty bands raised by HSE06's shift. Tauc's line is fitted where α is 30,000 to 200,000 per cm, and no gap is given where it ends well below the cells' lowest transitions. The index is at 633 nm, from ε∞ in a finite field, with that spectrum's dispersion.", "check_against_measurements": {"summary": "Against measurements on dense films and bulk glasses of oxides and oxynitrides, this method's mean error, and its root-mean-square error in a change, were: density 1% low and 5% (45 cases); Young's modulus 18% low and 21% (29 cases); index 1% high and 3% (34 cases); dielectric constant κ 3% low and 37% (76 cases); Tauc gap 13% low and 23% (31 cases, and 1 with no value). Over amorphous materials of all sorts, they were 1% high and 2% for 50 bond lengths, and 1% high and 13% for 53 coordination numbers. No formation energy or thermal conductivity was compared.", "properties": {"density": {"bar": "met", "least_change_taken_as_resolved": "12%"}, "Young's modulus": {"bar": "missed, with an error in a change of 21% (23% among films), against a bar of 11% and 64% for predicting no change", "least_change_taken_as_resolved": "26%"}, "refractive index": {"bar": "missed, with an error in a change of 4.1% among films, against a bar of 3.5% and 19% for predicting no change", "least_change_taken_as_resolved": "7%"}, "dielectric constant κ": {"bar": "missed, with an error in a change of 37% (45% among films), against a bar of 15% and 90% for predicting no change", "least_change_taken_as_resolved": "57%"}, "Tauc gap": {"bar": "missed, with an error in a change of 23%, against a bar of 9% and 39% for predicting no change", "least_change_taken_as_resolved": "26%"}, "mean bond length": {"bar": "missed, with an error in a change of 2.7% among films, against a bar of 2% and 22% for predicting no change", "least_change_taken_as_resolved": "4%"}, "mean coordination number": {"bar": "missed, with an error in a change of 13% (15% among films), against a bar of 10% and 69% for predicting no change", "least_change_taken_as_resolved": "17%"}}}, "density_g_per_cm3": {"mean": 7.155, "standard_error": 0.07, "cells": 6}, "youngs_modulus_gpa": {"mean": 89.698, "standard_error": 3.136, "cells": 6}, "refractive_index": {"mean": 2.055, "standard_error": 0.013, "cells": 4}, "static_dielectric_constant": {"mean": 16.432, "standard_error": 0.69, "cells": 4}, "tauc_gap_ev": {"mean": 4.736, "standard_error": 0.057, "cells": 4}, "mean_coordination": {"mean": 5.38, "standard_error": 0.063, "cells": 6}, "mean_bond_length_angstrom": {"mean": 1.973, "standard_error": 0.009, "cells": 6}, "formation_energy_ev_per_atom": {"mean": -2.739, "standard_error": 0.006, "cells": 6}, "reuss_lower_bound_on_youngs_modulus_gpa": 79.708, "neighbours": {"Bi": {"O": {"number": 5.8, "median_distance_angstrom": 2.387}}, "Ga": {"O": {"number": 4.54, "median_distance_angstrom": 1.884}}, "O": {"Bi": {"number": 0.138, "median_distance_angstrom": 2.387}, "Ga": {"number": 0.54, "median_distance_angstrom": 1.884}, "Ta": {"number": 1.781, "median_distance_angstrom": 1.968}}, "Ta": {"O": {"number": 5.667, "median_distance_angstrom": 1.968}}}, "spectrum": {"note": "Near and below the gap it includes the defect states that so fast a quench leaves.", "photon_energy_ev": [3.7, 4.2, 4.7, 5.2, 5.7, 6.2, 6.7, 7.2, 7.7], "epsilon_2": [0.0, 0.001, 0.05, 0.547, 2.067, 3.95, 5.125, 5.389, 5.129]}, "notes_on_the_results": {"remarks": ["HSE06's highest filled and lowest empty levels at Γ, which may be a defect's, lie 5.00, 4.36, 4.46, 4.56 eV apart in the cells. It puts the six levels on each side of the gap 1.06 eV further apart, on average, than r²SCAN does.", "Tauc's line is fitted to the cells' mean r²SCAN spectrum of independent electrons, raised by that much, where α is 30,000 to 200,000 cm⁻¹. α first reaches 10,000 cm⁻¹ at 4.85 eV and 100,000 cm⁻¹ at 5.40 eV.", "The cells' own indices are 2.037, 2.029, 2.084, 2.070, and those cells' mean density is 7.132 g/cm³."]}, "run_times": ["melt and quench on the learned potential PET-MAD-S 1.6 (with VASP's single points, to correct its pressure), 6 runs (102 atoms): 7,367 to 8,514 s each on 4 vCPUs (AMD EPYC).", "r²SCAN+rVV10 relaxation in VASP, 6 runs (102 atoms): 966 to 2,198 s each on 16 vCPUs (AMD EPYC, Intel Xeon).", "r²SCAN response to a field in VASP, 4 runs (102 atoms): 1,494 to 3,652 s each on 16 vCPUs (AMD EPYC, Intel Xeon).", "r²SCAN+rVV10 force constants in VASP, 4 runs (102 atoms): 878 to 1,330 s each on 16 vCPUs (AMD EPYC, Intel Xeon).", "r²SCAN+rVV10 elastic constants in VASP, 6 runs (102 atoms): 1,628 to 2,728 s each on 16 vCPUs (AMD EPYC, Intel Xeon).", "HSE06 levels in VASP, 4 runs (102 atoms): 362 to 476 s each on 16 vCPUs (AMD EPYC).", "r²SCAN optical spectrum in VASP, 4 runs (102 atoms): 600 to 1,362 s each on 16 vCPUs (AMD EPYC, Intel Xeon)."]}